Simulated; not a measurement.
{"formula": "Na2PtBr5", "space_group": "Cmcm", "property": "relaxed structure and formation energy", "method": {"name": "r²SCAN+rVV10", "program": "dft"}, "notes": ["A learned potential took the relaxation's first steps, and DFT finished it. No distortion of lower symmetry was looked for, except any that an order of spins or orbitals brings, so the crystal may be unstable against one.", "The values with spin–orbit coupling rest on a further run, with no atom moved. All the others leave it out.", "The hull is built from a list of measured and predicted phases of these elements, in the same method. Most of those were relaxed by a learned potential and then loosely by DFT, which in a few left the potential's cell as it was.", "In our tests the cohesive energies of 22 transition metals missed by 0.4 eV per atom on average, and a compound carries its elements' errors in proportion.", "The states at the Fermi level are averaged over about 0.1 eV.", "A label such as Br1 counts that element's sites, in the structure's order.", "The formation energy is relative to bcc Na, fcc Pt and solid Br₂.", "Our list of phases has no other structure of this formula, so none was compared."], "caution": "Some of these results are doubtful; see the notes after them.", "values": {"formation_energy_eV_per_atom": -1.01, "energy_above_hull_meV_per_atom": 68, "cohesive_energy_eV_per_atom": 2.98, "band_gap_eV": 0.0, "states_at_fermi_level_per_eV_per_atom": 0.06, "unenhanced_sommerfeld_coefficient_mJ_per_K2_per_mol_of_atoms": 0.15, "density_g_per_cm3": 4.56, "volume_Å3_per_atom": 29.14, "magnetic_order": "none", "formation_energy_with_spin_orbit_eV_per_atom": -1.004, "band_gap_with_spin_orbit_eV": 0.0, "states_at_fermi_level_with_spin_orbit_per_eV_per_atom": 0.07, "dimensions_of_bonding": 3, "is_polar": false, "nearest_neighbours_Å": {"Pt–Br": 2.44, "Na–Br": 2.82}, "neighbours": {"Na": "6 Br at 2.82 to 3.11 Å", "Pt": "6 Br (2 at 2.44, 2 at 2.49 and 2 at 2.79 Å)", "Br1": "2 Pt at 2.79 Å and 2 Na at 2.89 Å", "Br2": "1 Pt at 2.44 Å and 2 Na at 2.87 and 3.02 Å", "Br3": "1 Pt at 2.49 Å and 3 Na (2 at 2.82 and 1 at 3.11 Å)"}, "shortest_distances_of_other_pairs_Å": {"Na–Na": 3.98}, "lowest_mixture_of_other_formulas": [{"formula": "Na2PtBr6", "space_group": "P2_1/c", "share_of_atoms": 0.75, "formation_energy_eV_per_atom": -1.01, "structure_is_by_analogy": true}, {"formula": "NaBr", "space_group": "Fm-3m", "share_of_atoms": 0.167, "formation_energy_eV_per_atom": -1.8, "structure_is_from": "the Materials Project"}, {"formula": "PtBr", "space_group": "R-3m", "share_of_atoms": 0.083, "formation_energy_eV_per_atom": -0.238, "structure_is_from": "Alexandria"}], "energy_above_that_mixture_meV_per_atom": 68}, "structure": {"cell": {"a": 5.573, "b": 13.104, "c": 12.768}, "sites": [["Na", "8f", 0, 0.1709, 0.0759], ["Pt", "4c", 0, 0.8111, 0.25], ["Br", "4c", 0, 0.3118, 0.25], ["Br", "8f", 0, 0.0563, 0.6154], ["Br", "8f", 0, 0.3225, 0.611]], "relaxed_in": "r²SCAN+rVV10", "before_relaxation": {"source": "a calculated one from the Alexandria database", "space_group": "Cmcm", "cell": {"a": 5.664, "b": 13.771, "c": 12.969}, "sites": [["Na", "8f", 0, 0.1675, 0.0778], ["Pt", "4c", 0, 0.8151, 0.25], ["Br", "4c", 0, 0.3104, 0.25], ["Br", "8f", 0, 0.0574, 0.6155], ["Br", "8f", 0, 0.3127, 0.6123]]}}, "notes_on_the_results": {"notes": ["Through its 6 Br, Na shares edges with 3 Na and 3 Pt, and corners with 3 Na (Na–Br–Na 101 to 161°) and 1 Pt. Through its 6 Br, Pt shares edges with 6 Na, and corners with 2 Na and 2 Pt (Pt–Br–Pt 180°).", "No lower state came from starting with parallel or opposed spins.", "In our runs, under 1% of the halogen-rich crystals that began from a measured structure were metals without moments. So the real crystal may distort, split its valences or take moments, and have a gap, though HSE06 seldom opened one in such a metal's own structure."], "on_the_method": {"known_error": "On compounds with a large volume per atom in our tests, it missed measured formation enthalpies by 0.06 eV per atom and volumes by 1.7% on average. Its competing phases and elements may have used any of our builds. Put on one zero, their energies agreed within 0.13 meV per atom in nine of ten, but about one magnetic run in fifty ended in another state."}}, "run_times": {"relaxation_and_ground_state": ["The learned potential PET-MAD, first guess at the structure, which DFT may not use (16 atoms): 15 s on 4 vCPUs (AMD EPYC).", "r²SCAN+rVV10 single point, 2 runs (16 atoms): 12 s (48 k-points, light settings) and 29 s (24 k-points, spin-polarised) on 4 vCPUs (Intel Xeon).", "r²SCAN+rVV10 single point, 9 runs: from 9 s (16 atoms, 48 k-points, spin-polarised, light settings) to 33 s (32 atoms, 54 k-points, spin-polarised, light settings) on 16 vCPUs (Intel Xeon), summing to 2.3 min.", "r²SCAN+rVV10 relaxation (16 atoms, 80 k-points, 6 steps): 17 s on 16 vCPUs (Intel Xeon).", "r²SCAN+rVV10 single point with band energies (16 atoms, 120 k-points, bands at 108 k-points): 30 s on 16 vCPUs (Intel Xeon).", "r²SCAN+rVV10 single point with density of states (16 atoms, 81 k-points, 648-point k-mesh for the density of states): 22 s on 16 vCPUs (Intel Xeon).", "r²SCAN+rVV10+SOC single point with density of states (16 atoms, 81 k-points, 648-point k-mesh for the density of states): 55 s on 16 vCPUs (Intel Xeon).", "Together these used 74 vCPU-minutes."]}}